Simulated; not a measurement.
{"material": "amorphous Si₆₂Al₂₈Mg₁₀ oxide", "family": "silicate glasses and oxynitrides", "design": {"base": "Si", "second": "Mg", "second_percent": 10, "third": "Al", "third_percent": 28, "fourth": null, "fourth_percent": 0, "nitrogen": 0}, "nominal_atomic_percent": {"Al": 10.14, "Mg": 3.62, "O": 63.77, "Si": 22.46}, "method": "One cell of this glass, which learned potentials quenched from the melt and DFT then relaxed. One cell's values scatter about the glass's. Springs kept the hot anions from pairing. So fast a quench leaves more disorder than a real glass has, and the composition may really crystallise or unmix. VASP then calculated the cells in r²SCAN+rVV10 at one k-point, without spin. A cell counts as relaxed if no force is over 0.15 eV/Å. A learned potential proposes how the ions follow a strain or a field, and directions in which it slides are pinned. That can leave one cell's modulus a fifth too high. The moduli are Voigt's averages, an upper bound. Neighbours are counted within 1.32 times the cation's usual distance to its three nearest anions, and their means are over the cations. The mean bond length averages each kind of bond's median. The formation energy is from the elements' crystals and molecules, whose runs had their own cutoff and k-meshes, with no correction. The electrons' responses are plain r²SCAN's. The spectrum is of independent electrons on a finer mesh, with the empty bands raised by HSE06's shift. Tauc's line is fitted where α is 30,000 to 200,000 per cm, and no gap is given where it ends well below the cells' lowest transitions. The index is at 633 nm, from ε∞ in a finite field, with that spectrum's dispersion.", "check_against_measurements": {"summary": "Against measurements on dense films and bulk glasses of oxides and oxynitrides, this method's mean error, and its root-mean-square error in a change, were: density 1% low and 5% (45 cases); Young's modulus 18% low and 21% (29 cases); index 1% high and 3% (34 cases); dielectric constant κ 3% low and 37% (76 cases); Tauc gap 13% low and 23% (31 cases, and 1 with no value). Over amorphous materials of all sorts, they were 1% high and 2% for 50 bond lengths, and 1% high and 13% for 53 coordination numbers. No formation energy or thermal conductivity was compared.", "properties": {"density": {"bar": "met", "least_change_taken_as_resolved": "12%"}, "Young's modulus": {"bar": "missed, with an error in a change of 21% (23% among films), against a bar of 11% and 64% for predicting no change", "least_change_taken_as_resolved": "26%"}, "refractive index": {"bar": "missed, with an error in a change of 4.1% among films, against a bar of 3.5% and 19% for predicting no change", "least_change_taken_as_resolved": "7%"}, "dielectric constant κ": {"bar": "missed, with an error in a change of 37% (45% among films), against a bar of 15% and 90% for predicting no change", "least_change_taken_as_resolved": "57%"}, "Tauc gap": {"bar": "missed, with an error in a change of 23%, against a bar of 9% and 39% for predicting no change", "least_change_taken_as_resolved": "26%"}, "mean bond length": {"bar": "missed, with an error in a change of 2.7% among films, against a bar of 2% and 22% for predicting no change", "least_change_taken_as_resolved": "4%"}, "mean coordination number": {"bar": "missed, with an error in a change of 13% (15% among films), against a bar of 10% and 69% for predicting no change", "least_change_taken_as_resolved": "17%"}}}, "atoms_in_the_cell": {"Al": 10, "Mg": 4, "O": 63, "Si": 22}, "density_g_per_cm3": 2.489, "youngs_modulus_gpa": 74.897, "mean_coordination": 4.194, "mean_bond_length_angstrom": 1.728, "formation_energy_ev_per_atom": -2.995, "static_dielectric_constant": 5.37, "refractive_index": 1.529, "tauc_gap_ev": 6.382, "bulk_modulus_gpa": 50.222, "shear_modulus_gpa": 29.924, "electronic_dielectric_constant": 2.31, "hse06_gap_between_levels_at_gamma_ev": 5.534, "failures": [], "structure_from_the_learned_potential": {"cubic_cell_side_angstrom": 10.982, "positions_angstrom": {"Al": [[1.813, 9.896, 2.657], [6.265, 0.53, 8.597], [3.013, 2.246, 1.668], [1.889, 7.891, 4.692], [7.228, 2.917, 2.574], [4.479, 6.58, 6.611], [9.091, 10.863, 9.724], [4.962, 8.651, 9.05], [1.852, 2.411, 9.654], [6.432, 6.547, 0.139]], "Mg": [[0.35, 0.543, 0.581], [3.007, 5.123, 10.951], [0.26, 2.534, 6.787], [7.025, 4.961, 4.553]], "O": [[7.849, 5.272, 7.878], [1.917, 5.357, 8.077], [4.905, 5.838, 0.718], [10.474, 2.516, 3.45], [1.768, 2.004, 0.383], [4.392, 1.206, 1.817], [3.551, 7.441, 5.118], [9.31, 6.335, 6.014], [8.427, 9.329, 10.245], [2.703, 2.785, 7.222], [2.406, 7.484, 0.298], [8.083, 10.788, 5.352], [3.102, 0.31, 6.24], [7.343, 0.913, 9.908], [5.695, 6.289, 5.273], [6.24, 3.394, 8.331], [1.562, 9.623, 4.736], [0.722, 5.002, 10.277], [5.705, 9.874, 1.555], [6.343, 7.694, 9.759], [4.271, 4.979, 7.207], [5.659, 8.093, 3.407], [7.718, 1.422, 3.259], [1.965, 0.86, 8.862], [1.818, 9.142, 9.227], [5.934, 4.165, 2.857], [0.87, 6.834, 5.51], [0.776, 10.332, 7.128], [8.358, 4.133, 3.291], [8.33, 7.84, 7.988], [0.909, 1.163, 5.188], [4.327, 7.781, 7.766], [4.922, 2.312, 6.18], [2.129, 2.328, 3.166], [10.251, 6.014, 8.511], [7.178, 3.591, 5.753], [0.085, 4.496, 6.644], [1.641, 5.502, 1.598], [5.713, 0.001, 3.919], [0.493, 3.176, 8.706], [4.086, 5.916, 3.135], [9.462, 1.175, 0.069], [7.14, 7.512, 1.396], [1.586, 8.02, 2.868], [0.611, 0.241, 2.664], [10.235, 4.271, 1.521], [9.59, 1.762, 6.499], [10.824, 6.927, 1.018], [8.792, 10.679, 7.976], [8.544, 3.225, 9.569], [7.079, 5.17, 10.352], [4.6, 0.94, 8.343], [1.729, 9.879, 0.824], [10.654, 5.084, 4.058], [7.794, 9.632, 3.052], [3.678, 3.842, 1.405], [7.044, 1.304, 7.163], [10.854, 10.672, 9.741], [4.079, 9.272, 10.376], [7.345, 2.767, 0.884], [6.329, 9.722, 8.517], [3.464, 10.049, 3.001], [3.172, 3.701, 9.525]], "Si": [[3.817, 1.518, 7.056], [4.786, 6.994, 4.108], [1.091, 10.499, 8.72], [4.796, 10.822, 2.558], [8.543, 0.628, 6.685], [8.17, 2.104, 10.706], [7.539, 8.685, 9.115], [10.754, 5.679, 5.566], [0.167, 5.317, 0.756], [9.936, 3.992, 3.115], [7.358, 0.008, 3.907], [1.619, 10.811, 5.839], [4.73, 4.872, 2.045], [0.414, 4.834, 8.515], [8.944, 6.398, 7.611], [6.348, 2.798, 6.787], [0.796, 1.589, 3.586], [1.393, 7.131, 1.524], [7.403, 4.287, 9.079], [6.658, 8.765, 2.267], [2.542, 9.028, 10.669], [3.094, 4.237, 7.959]]}}, "structure_relaxed_by_dft": {"cubic_cell_side_angstrom": 10.996, "positions_angstrom": {"Al": [[1.811, 9.907, 2.664], [6.271, 0.532, 8.612], [3.022, 2.242, 1.662], [1.896, 7.903, 4.7], [7.238, 2.924, 2.573], [4.49, 6.588, 6.611], [9.108, 10.888, 9.731], [4.975, 8.668, 9.062], [1.852, 2.406, 9.67], [6.433, 6.555, 0.142]], "Mg": [[0.348, 0.545, 0.586], [3.012, 5.119, 10.972], [0.257, 2.541, 6.794], [7.03, 4.957, 4.559]], "O": [[7.847, 5.284, 7.873], [1.911, 5.362, 8.103], [4.907, 5.845, 0.717], [10.502, 2.53, 3.463], [1.771, 2.001, 0.386], [4.41, 1.212, 1.802], [3.559, 7.441, 5.123], [9.341, 6.357, 6.04], [8.441, 9.358, 10.266], [2.704, 2.79, 7.229], [2.414, 7.495, 0.302], [8.072, 10.818, 5.36], [3.108, 0.311, 6.254], [7.359, 0.922, 9.915], [5.707, 6.288, 5.276], [6.236, 3.406, 8.333], [1.589, 9.639, 4.738], [0.712, 4.992, 10.296], [5.715, 9.88, 1.555], [6.348, 7.716, 9.788], [4.267, 4.993, 7.219], [5.665, 8.104, 3.414], [7.721, 1.42, 3.245], [1.982, 0.854, 8.877], [1.806, 9.143, 9.238], [5.944, 4.168, 2.857], [0.89, 6.839, 5.528], [0.78, 10.35, 7.135], [8.368, 4.129, 3.3], [8.343, 7.848, 8.022], [0.916, 1.165, 5.195], [4.364, 7.79, 7.771], [4.926, 2.312, 6.18], [2.146, 2.313, 3.166], [10.247, 5.998, 8.543], [7.194, 3.577, 5.752], [0.088, 4.503, 6.662], [1.651, 5.506, 1.599], [5.717, 10.995, 3.914], [0.495, 3.164, 8.718], [4.094, 5.921, 3.134], [9.481, 1.195, 0.059], [7.147, 7.512, 1.403], [1.598, 8.028, 2.875], [0.609, 0.242, 2.671], [10.248, 4.282, 1.536], [9.603, 1.765, 6.497], [10.841, 6.935, 1.024], [8.804, 10.705, 7.985], [8.549, 3.24, 9.566], [7.078, 5.186, 10.352], [4.612, 0.956, 8.355], [1.724, 9.891, 0.826], [10.665, 5.098, 4.074], [7.804, 9.642, 3.06], [3.679, 3.842, 1.406], [7.049, 1.308, 7.18], [10.869, 10.698, 9.748], [4.075, 9.294, 10.379], [7.366, 2.782, 0.882], [6.342, 9.742, 8.542], [3.466, 10.071, 2.986], [3.169, 3.698, 9.538]], "Si": [[3.82, 1.525, 7.067], [4.795, 6.998, 4.109], [1.096, 10.514, 8.731], [4.803, 10.839, 2.549], [8.547, 0.638, 6.692], [8.183, 2.119, 10.711], [7.55, 8.701, 9.142], [10.779, 5.692, 5.583], [0.17, 5.32, 0.763], [9.951, 4.003, 3.131], [7.363, 0.009, 3.907], [1.626, 10.825, 5.845], [4.732, 4.873, 2.045], [0.407, 4.828, 8.534], [8.956, 6.407, 7.632], [6.352, 2.798, 6.791], [0.803, 1.59, 3.593], [1.399, 7.14, 1.531], [7.4, 4.301, 9.077], [6.667, 8.769, 2.274], [2.538, 9.039, 10.681], [3.091, 4.244, 7.971]]}}, "run_times": ["melt and quench on the learned potential PET-MAD-S 1.6 (with VASP's single points, to correct its pressure), 6 runs (97 to 100 atoms): 4,605 to 7,451 s each on 4 vCPUs (AMD EPYC).", "r²SCAN+rVV10 relaxation in VASP, 6 runs (97 to 100 atoms): 193 to 516 s each on 16 vCPUs (AMD EPYC, Intel Xeon).", "r²SCAN response to a field in VASP, 4 runs (99 to 100 atoms): 630 to 1,419 s each on 16 vCPUs (AMD EPYC, Intel Xeon).", "r²SCAN response to a field in VASP (again, by damped steps, as the Born charges had missed their sum rule), 2 runs (99 atoms): 1,559 to 1,832 s each on 16 vCPUs (AMD EPYC).", "r²SCAN+rVV10 force constants in VASP, 4 runs (99 to 100 atoms): 534 to 921 s each on 16 vCPUs (AMD EPYC).", "r²SCAN+rVV10 elastic constants in VASP, 6 runs (97 to 100 atoms): 649 to 1,152 s each on 16 vCPUs (AMD EPYC, Intel Xeon).", "HSE06 levels in VASP, 4 runs (99 to 100 atoms): 140 to 212 s each on 16 vCPUs (AMD EPYC).", "r²SCAN optical spectrum in VASP, 4 runs (99 to 100 atoms): 348 to 757 s each on 16 vCPUs (AMD EPYC, Intel Xeon)."]}